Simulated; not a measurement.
{"material": "amorphous SnO₂ on monolayer MoS₂", "family": "amorphous insulators on monolayer channels", "design": {"channel": "MoS2", "host": "Sn", "guest": "Sn", "share": 0.3, "nitrogen": 0}, "what": "one periodic stack of amorphous SnO₂ and monolayer MoS₂, with two interfaces", "formula": "Mo12Sn40H8O84S24", "method": "A stack is periodic, with one perfect trigonal prismatic sheet of 12 formula units between the two faces of a film of the insulator. The film was melted and quenched alone by the learned potential PET-MAD, with every mass set to 25 u, and four hydrogens on each face, which extra anions balance (two H₂O in an oxide). Restraints kept it within 21 Å, the anions apart, and each hydrogen on an anion near its face. That potential, with D3's dispersion, laid the sheet on the film and set the stack's height. Then r²SCAN+rVV10 relaxed its atoms for up to about eight steps at Γ, and r²SCAN at one other k-point lined up the sheet and the film's middle by the potentials at their atoms. The insulator's edges are medians over 6 cells of the glass alone, which PET-MAD quenched and r²SCAN relaxed. They are from PBE0 with 1/ε∞ of exact exchange, in one snapshot of PET-MAD's zero-point and 300 K vibrations. The sheet is cut from the 2H crystal, as r²SCAN+rVV10 relaxes that. Its edges are the free sheet's in HSE06, each moved as spin–orbit coupling moves r²SCAN's. The code is our DFT code, but for the crystal, the spin–orbit shifts and the glass's ε∞, which are VASP's.", "check_against_measurements": {"summary": "This method failed its check, against 20 barriers for holes by photoemission on MoS₂ and WS₂ of one or more layers. A change of insulator was 1.31 eV off (root mean square), where 0.5 was allowed and predicting no change gives 1.28. The values were 1.0 eV off, and the worst, one each of TiO₂ and ZnO, 2.5 eV. Three changes of channel on silica were 0.95 eV off, against 0.57. Six conduction edges by internal photoemission were from 0.4 eV too low to 1.4 eV too high. These figures are from before hydrogen was tethered to the anions in the melt. The channel's gap, which the barrier for electrons subtracts, is unchecked, as are the density, the permittivity and the bonds.", "properties": {}}, "caveats": ["The barriers rest on the dipoles of the film's faces, which the potential and the assumed amount of hydrogen set, and the standard errors leave that out. The potential feels no long-range field, and nothing keeps a film unpolarised. So a stack's barriers are for the film's middle, between faces whose own can differ by 2 eV. An insulator that is grown on a sheet may meet it quite differently, and its screening of the sheet's gap isn't included.", "A stack has a gap if r²SCAN gives it over 0.3 eV at its one k-point. The others are averaged in, and the mean is unsound if they are the majority.", "By our own rule, a cell is partly crystallised if its cations' strongest Bragg peak is over half a perfect crystal's. Glassy ones have 0.15 to 0.4 of it, and some lie between.", "The hybrid's gaps of these glasses can miss those of real films by about 2 eV either way. Silica's is 9.9 eV against a measured 8.9 (Afanas'ev and Stesmans, 2000).", "The quick quench leaves defects in some films, such as molecules of water, or silicon with under four anions."], "this_stack": {"electron_barrier_ev": -1.506, "hole_barrier_ev": 2.306, "r2scan_gap_at_one_k_point_ev": 0.812}, "mean_of_all_stacks": {"electron_barrier_ev": -1.781, "hole_barrier_ev": 2.582, "percent_with_a_gap": 81.25}, "partly_crystallised": false, "strongest_bragg_peak_of_the_cations": 0.232, "closest_pair_across_without_hydrogen": {"atoms": "S–O", "angstrom": 2.83}, "hydrogens_on_no_anion": 0, "oxygens_with_two_or_more_hydrogens": 0, "quench_ps": 15.3, "structure_from_learned_potential": {"lattice_angstrom": [[11.0, 0.0, 0.0], [-5.5, 9.526, 0.0], [0.0, 0.0, 25.962]], "sites_fractional": [["Mo", 0.1384, 0.6427, 0.0639], ["S", 0.807, 0.3114, 0.0043], ["S", 0.8058, 0.3101, 0.1243], ["Mo", 0.3056, 0.9759, 0.0637], ["S", 0.9726, 0.6439, 0.0042], ["S", 0.9742, 0.6446, 0.1244], ["Mo", 0.1399, 0.1435, 0.0648], ["S", 0.8052, 0.809, 0.0046], ["S", 0.8071, 0.812, 0.1243], ["Mo", 0.3056, 0.4767, 0.0657], ["S", 0.974, 0.1445, 0.0045], ["S", 0.9727, 0.1442, 0.1242], ["Mo", 0.4719, 0.8101, 0.0646], ["S", 0.1409, 0.4768, 0.0048], ["S", 0.1384, 0.4779, 0.1249], ["Mo", 0.4735, 0.3109, 0.0651], ["S", 0.1393, 0.9772, 0.0043], ["S", 0.1406, 0.9769, 0.124], ["Mo", 0.6399, 0.6438, 0.0653], ["S", 0.3071, 0.3114, 0.0055], ["S", 0.3063, 0.3096, 0.1252], ["Mo", 0.8066, 0.9771, 0.064], ["S", 0.4721, 0.642, 0.0061], ["S", 0.4729, 0.645, 0.1253], ["Mo", 0.6405, 0.1439, 0.0639], ["S", 0.3054, 0.8084, 0.0044], ["S", 0.3025, 0.8091, 0.123], ["Mo", 0.8069, 0.4776, 0.0646], ["S", 0.4736, 0.145, 0.0045], ["S", 0.4734, 0.1426, 0.1237], ["Mo", 0.973, 0.8102, 0.0644], ["S", 0.6396, 0.4777, 0.0055], ["S", 0.6405, 0.4778, 0.1249], ["Mo", 0.9732, 0.3111, 0.0645], ["S", 0.639, 0.9764, 0.0041], ["S", 0.6413, 0.9786, 0.1236], ["Sn", 0.9906, 0.7564, 0.6122], ["O", 0.87, 0.3657, 0.5173], ["O", 0.855, 0.3543, 0.7144], ["Sn", 0.1586, 0.3894, 0.6578], ["Sn", 0.9265, 0.3924, 0.7904], ["O", 0.4729, 0.8866, 0.6109], ["Sn", 0.7707, 0.9599, 0.7963], ["Sn", 0.3455, 0.7507, 0.6661], ["O", 0.1544, 0.5499, 0.2871], ["O", 0.5487, 0.6933, 0.472], ["Sn", 0.8437, 0.2183, 0.5694], ["O", 0.6848, 0.2917, 0.5876], ["Sn", 0.5858, 0.8509, 0.5345], ["O", 0.3249, 0.7153, 0.4205], ["O", 0.9869, 0.9797, 0.2248], ["O", 0.548, 0.509, 0.6509], ["Sn", 0.374, 0.9036, 0.4512], ["O", 0.3912, 0.9103, 0.7154], ["O", 0.9637, 0.1348, 0.5549], ["O", 0.8167, 0.1772, 0.3321], ["O", 0.3245, 0.0816, 0.2409], ["O", 0.5789, 0.2995, 0.3562], ["O", 0.8601, 0.8394, 0.6474], ["O", 0.7638, 0.9156, 0.3753], ["O", 0.004, 0.8884, 0.3357], ["O", 0.4854, 0.681, 0.8941], ["O", 0.8824, 0.5542, 0.7716], ["O", 0.1628, 0.8346, 0.444], ["O", 0.2025, 0.1664, 0.5113], ["O", 0.9006, 0.5561, 0.4487], ["O", 0.7724, 0.303, 0.4097], ["O", 0.8315, 0.3696, 0.8573], ["O", 0.392, 0.1244, 0.6383], ["O", 0.3601, 0.0819, 0.4306], ["O", 0.744, 0.7677, 0.8225], ["Sn", 0.4047, 0.2467, 0.4782], ["Sn", 0.4594, 0.2437, 0.2893], ["O", 0.013, 0.7622, 0.8466], ["O", 0.5085, 0.3923, 0.5433], ["Sn", 0.9104, 0.7543, 0.7837], ["O", 0.8394, 0.6671, 0.2357], ["O", 0.7433, 0.658, 0.7288], ["O", 0.3501, 0.361, 0.4317], ["O", 0.1106, 0.4139, 0.7984], ["Sn", 0.5274, 0.0859, 0.5937], ["O", 0.1848, 0.797, 0.6427], ["O", 0.4372, 0.4978, 0.7965], ["Sn", 0.6583, 0.7283, 0.6725], ["Sn", 0.2319, 0.0977, 0.5791], ["O", 0.328, 0.7124, 0.7991], ["O", 0.4801, 0.7011, 0.7025], ["Sn", 0.1713, 0.9695, 0.3832], ["O", 0.1886, 0.5623, 0.7028], ["O", 0.9301, 0.8498, 0.4575], ["O", 0.2854, 0.3046, 0.618], ["O", 0.0669, 0.894, 0.5511], ["O", 0.9558, 0.9742, 0.7783], ["Sn", 0.717, 0.4297, 0.5318], ["Sn", 0.3461, 0.9066, 0.2714], ["O", 0.1173, 0.9953, 0.6403], ["Sn", 0.9538, 0.3888, 0.4457], ["O", 0.3925, 0.8109, 0.5146], ["Sn", 0.9303, 0.0998, 0.3707], ["Sn", 0.175, 0.5509, 0.5508], ["Sn", 0.442, 0.8119, 0.857], ["O", 0.3948, 0.0992, 0.538], ["O", 0.2806, 0.1452, 0.3392], ["O", 0.5068, 0.0814, 0.3037], ["Sn", 0.7312, 0.7827, 0.4314], ["O", 0.1444, 0.4889, 0.477], ["O", 0.5959, 0.7216, 0.5894], ["Sn", 0.4518, 0.5088, 0.5845], ["O", 0.4619, 0.9098, 0.2116], ["O", 0.2889, 0.393, 0.7123], ["O", 0.0021, 0.1873, 0.6826], ["O", 0.4199, 0.7843, 0.309], ["Sn", 0.0067, 0.8355, 0.2634], ["O", 0.5785, 0.3272, 0.7175], ["Sn", 0.6311, 0.1421, 0.3662], ["Sn", 0.2537, 0.9619, 0.6945], ["O", 0.6519, 0.0612, 0.5395], ["Sn", 0.352, 0.5516, 0.4489], ["Sn", 0.0007, 0.7337, 0.493], ["O", 0.3011, 0.5778, 0.6148], ["O", 0.4115, 0.3943, 0.2949], ["O", 0.2477, 0.852, 0.345], ["O", 0.8897, 0.3709, 0.2402], ["O", 0.2484, 0.1297, 0.7226], ["O", 0.751, 0.9432, 0.7162], ["O", 0.0808, 0.2589, 0.3296], ["O", 0.0535, 0.4747, 0.3798], ["Sn", 0.7906, 0.4755, 0.2527], ["Sn", 0.2398, 0.6506, 0.3512], ["O", 0.0843, 0.6648, 0.5497], ["Sn", 0.7672, 0.4883, 0.7049], ["O", 0.6437, 0.4934, 0.8853], ["O", 0.8512, 0.4928, 0.3267], ["O", 0.5614, 0.9965, 0.4189], ["Sn", 0.5705, 0.5994, 0.8501], ["Sn", 0.9989, 0.0008, 0.6998], ["O", 0.8704, 0.5685, 0.6415], ["O", 0.9417, 0.1939, 0.442], ["O", 0.326, 0.5246, 0.3717], ["Sn", 0.8064, 0.1533, 0.7024], ["O", 0.7277, 0.1176, 0.6341], ["O", 0.6831, 0.6108, 0.393], ["Sn", 0.9758, 0.3826, 0.3093], ["O", 0.0841, 0.0849, 0.4136], ["O", 0.0492, 0.8472, 0.7237], ["O", 0.0351, 0.388, 0.6001], ["O", 0.6337, 0.9618, 0.8424], ["O", 0.5999, 0.341, 0.2334], ["Sn", 0.4045, 0.3069, 0.6875], ["O", 0.3531, 0.9048, 0.8918], ["O", 0.3332, 0.5099, 0.5271], ["O", 0.8303, 0.1662, 0.7791], ["O", 0.6147, 0.3612, 0.4638], ["Sn", 0.296, 0.5386, 0.765], ["Sn", 0.2828, 0.3296, 0.3533], ["O", 0.1542, 0.7998, 0.2404], ["Sn", 0.9856, 0.0605, 0.4876], ["Sn", 0.7365, 0.4665, 0.3942], ["O", 0.7655, 0.9215, 0.492], ["O", 0.8303, 0.6362, 0.5435], ["H", 0.4361, 0.815, 0.2027], ["H", 0.3581, 0.0972, 0.2057], ["H", 0.891, 0.9592, 0.2265], ["H", 0.4559, 0.7361, 0.2886], ["H", 0.665, 0.4356, 0.8631], ["H", 0.4233, 0.9911, 0.9075], ["H", 0.8744, 0.4613, 0.8731], ["H", 0.0943, 0.8528, 0.8529]]}, "structure_after_r2scan": {"lattice_angstrom": [[11.0, 0.0, 0.0], [-5.5, 9.526, 0.0], [0.0, 0.0, 25.962]], "sites_fractional": [["Mo", 0.0582, 0.5514, 0.058], ["S", 0.7264, 0.2196, 0.997], ["S", 0.7253, 0.2189, 0.1177], ["Mo", 0.225, 0.8852, 0.0576], ["S", 0.8925, 0.5517, 0.9973], ["S", 0.8906, 0.5517, 0.118], ["Mo", 0.0593, 0.0521, 0.0572], ["S", 0.7265, 0.7185, 0.9962], ["S", 0.7253, 0.7196, 0.1166], ["Mo", 0.225, 0.3855, 0.0577], ["S", 0.894, 0.054, 0.9967], ["S", 0.8915, 0.051, 0.117], ["Mo", 0.3926, 0.7191, 0.0568], ["S", 0.0588, 0.3861, 0.9975], ["S", 0.0584, 0.3849, 0.1181], ["Mo", 0.392, 0.2201, 0.0568], ["S", 0.0594, 0.8854, 0.9971], ["S", 0.0583, 0.8853, 0.1177], ["Mo", 0.559, 0.5526, 0.0565], ["S", 0.225, 0.2196, 0.9971], ["S", 0.2256, 0.2187, 0.1176], ["Mo", 0.7262, 0.8855, 0.0558], ["S", 0.3905, 0.551, 0.9972], ["S", 0.3933, 0.5531, 0.1173], ["Mo", 0.56, 0.053, 0.0571], ["S", 0.2239, 0.7176, 0.9975], ["S", 0.2259, 0.7187, 0.1175], ["Mo", 0.725, 0.3853, 0.0572], ["S", 0.392, 0.0524, 0.9975], ["S", 0.393, 0.054, 0.1168], ["Mo", 0.8923, 0.7189, 0.0572], ["S", 0.5589, 0.3855, 0.9966], ["S", 0.5582, 0.3866, 0.1169], ["Mo", 0.8922, 0.2193, 0.0574], ["S", 0.5584, 0.8865, 0.9963], ["S", 0.5619, 0.886, 0.116], ["Sn", 0.0164, 0.7691, 0.613], ["O", 0.8959, 0.3923, 0.5183], ["O", 0.8945, 0.389, 0.7189], ["Sn", 0.1868, 0.412, 0.6588], ["Sn", 0.9625, 0.422, 0.7947], ["O", 0.4939, 0.9139, 0.6134], ["Sn", 0.7935, 0.9846, 0.7972], ["Sn", 0.3687, 0.7776, 0.6687], ["O", 0.1802, 0.5765, 0.2881], ["O", 0.5749, 0.7187, 0.4736], ["Sn", 0.8661, 0.246, 0.5714], ["O", 0.7073, 0.318, 0.5873], ["Sn", 0.6107, 0.8776, 0.5342], ["O", 0.3574, 0.7423, 0.4211], ["O", 0.9834, 0.0113, 0.2601], ["O", 0.575, 0.5348, 0.6514], ["Sn", 0.3991, 0.929, 0.4495], ["O", 0.4095, 0.9308, 0.7193], ["O", 0.9827, 0.1589, 0.5561], ["O", 0.8381, 0.2071, 0.3317], ["O", 0.3442, 0.1079, 0.241], ["O", 0.5962, 0.3246, 0.3574], ["O", 0.8839, 0.8555, 0.6455], ["O", 0.7891, 0.9422, 0.3753], ["O", 0.014, 0.8714, 0.3507], ["O", 0.515, 0.7037, 0.897], ["O", 0.926, 0.5926, 0.7763], ["O", 0.1872, 0.8588, 0.4484], ["O", 0.2212, 0.1891, 0.5131], ["O", 0.9179, 0.5825, 0.4523], ["O", 0.7975, 0.3333, 0.4091], ["O", 0.8711, 0.3946, 0.8612], ["O", 0.4202, 0.1542, 0.6405], ["O", 0.3809, 0.1075, 0.4327], ["O", 0.772, 0.7954, 0.8243], ["Sn", 0.4267, 0.271, 0.4809], ["Sn", 0.4785, 0.2676, 0.2893], ["O", 0.0367, 0.8238, 0.8549], ["O", 0.5368, 0.4246, 0.5433], ["Sn", 0.9446, 0.7903, 0.7881], ["O", 0.8528, 0.693, 0.238], ["O", 0.7775, 0.6899, 0.7305], ["O", 0.3721, 0.3841, 0.434], ["O", 0.1412, 0.4307, 0.7983], ["Sn", 0.5492, 0.1123, 0.595], ["O", 0.2087, 0.83, 0.6463], ["O", 0.4722, 0.5253, 0.7969], ["Sn", 0.682, 0.7479, 0.6729], ["Sn", 0.2518, 0.1251, 0.5822], ["O", 0.3532, 0.7284, 0.8004], ["O", 0.5075, 0.7276, 0.7035], ["Sn", 0.193, 0.9924, 0.3874], ["O", 0.2159, 0.5849, 0.7042], ["O", 0.9533, 0.8791, 0.4642], ["O", 0.3124, 0.3353, 0.6177], ["O", 0.0958, 0.9211, 0.5581], ["O", 0.9787, 0.0042, 0.7782], ["Sn", 0.7422, 0.4562, 0.5312], ["Sn", 0.3609, 0.9324, 0.2743], ["O", 0.1539, 0.0519, 0.6492], ["Sn", 0.9779, 0.4196, 0.4461], ["O", 0.4203, 0.8442, 0.515], ["Sn", 0.9503, 0.1291, 0.3696], ["Sn", 0.1987, 0.5737, 0.5523], ["Sn", 0.4616, 0.8272, 0.8597], ["O", 0.416, 0.1288, 0.5408], ["O", 0.2938, 0.1621, 0.3395], ["O", 0.531, 0.1082, 0.3026], ["Sn", 0.7584, 0.8124, 0.4323], ["O", 0.1687, 0.5199, 0.4777], ["O", 0.6196, 0.7479, 0.5895], ["Sn", 0.4754, 0.5344, 0.5854], ["O", 0.4417, 0.9107, 0.2092], ["O", 0.319, 0.4152, 0.7126], ["O", 0.0255, 0.2136, 0.6838], ["O", 0.4427, 0.8101, 0.3077], ["Sn", 0.0079, 0.8492, 0.2756], ["O", 0.6218, 0.3621, 0.7183], ["Sn", 0.6536, 0.1715, 0.3656], ["Sn", 0.2807, 0.9959, 0.699], ["O", 0.6757, 0.0867, 0.5423], ["Sn", 0.3779, 0.5768, 0.4501], ["Sn", 0.0257, 0.7616, 0.4962], ["O", 0.3263, 0.6046, 0.6158], ["O", 0.4299, 0.4164, 0.2972], ["O", 0.2858, 0.8854, 0.3523], ["O", 0.9137, 0.4012, 0.2406], ["O", 0.3188, 0.1699, 0.7344], ["O", 0.7802, 0.97, 0.7149], ["O", 0.1031, 0.2907, 0.3317], ["O", 0.0755, 0.5108, 0.3805], ["Sn", 0.8103, 0.5015, 0.2511], ["Sn", 0.2683, 0.6774, 0.352], ["O", 0.1098, 0.6898, 0.5528], ["Sn", 0.809, 0.5235, 0.7102], ["O", 0.6913, 0.5252, 0.8788], ["O", 0.8679, 0.5191, 0.3262], ["O", 0.5884, 0.0291, 0.4192], ["Sn", 0.6014, 0.6261, 0.8519], ["Sn", 0.9997, 0.013, 0.6986], ["O", 0.9018, 0.5858, 0.6443], ["O", 0.9675, 0.2265, 0.4415], ["O", 0.3451, 0.5448, 0.3736], ["Sn", 0.835, 0.187, 0.7049], ["O", 0.753, 0.1508, 0.6372], ["O", 0.7018, 0.6349, 0.397], ["Sn", 0.9979, 0.4151, 0.3101], ["O", 0.1022, 0.1098, 0.4136], ["O", 0.0754, 0.8801, 0.7262], ["O", 0.061, 0.4123, 0.6013], ["O", 0.6473, 0.9799, 0.8395], ["O", 0.6193, 0.3661, 0.2342], ["Sn", 0.4429, 0.3344, 0.6907], ["O", 0.3366, 0.8888, 0.8863], ["O", 0.3557, 0.5333, 0.5278], ["O", 0.8534, 0.1899, 0.7813], ["O", 0.6362, 0.3817, 0.4646], ["Sn", 0.3266, 0.5595, 0.7652], ["Sn", 0.3013, 0.3492, 0.3555], ["O", 0.1606, 0.8233, 0.2524], ["Sn", 0.0081, 0.093, 0.4876], ["Sn", 0.757, 0.4925, 0.3946], ["O", 0.7868, 0.9569, 0.4897], ["O", 0.8577, 0.6612, 0.5476], ["H", 0.3694, 0.8255, 0.1933], ["H", 0.3796, 0.1174, 0.2062], ["H", 0.9247, 0.996, 0.2304], ["H", 0.4665, 0.762, 0.2819], ["H", 0.6265, 0.4252, 0.8808], ["H", 0.3718, 0.9551, 0.9146], ["H", 0.8517, 0.4703, 0.868], ["H", 0.1309, 0.8383, 0.8553]]}, "definitions": "The barrier for holes is the channel's valence edge less the insulator's, and that for electrons is the insulator's conduction edge less the channel's. By our own rule, the glass's valence edge passes over one filled level for every 20 anions, which in oxides usually puts it 0.2 to 0.7 eV under the highest, and with nitrogen can put it further. Its conduction edge passes over up to as many empty levels that are spread over fewer than ten atoms.", "run_times": ["r²SCAN and HSE06 on the channel in our DFT code, 2 runs (3 to 12 atoms): 8 to 30 s each on 16 vCPUs (AMD EPYC, Intel Xeon).", "melt, quench and vibrations of the glass with PET-MAD, 6 runs (111 atoms): 838 to 2,584 s each on 4 vCPUs (AMD EPYC, Intel Xeon).", "r²SCAN relaxation of the glass in our DFT code, 6 runs (111 atoms): 96 to 337 s each on 16 vCPUs (AMD EPYC).", "levels of the glass in our DFT code, once with HSE06 and twice with dielectric-dependent PBE0, 6 runs (111 atoms): 281 to 1,157 s each on 16 vCPUs (AMD EPYC, Intel Xeon).", "melt and quench of the film with PET-MAD, 16 runs (132 atoms): 1,699 to 2,839 s each on 4 vCPUs (AMD EPYC).", "relaxation of the sheet on the film with PET-MAD and D3, 16 runs (168 atoms): 515 to 699 s each on 4 vCPUs (AMD EPYC).", "r²SCAN+rVV10 relaxation of the stack in our DFT code, 16 runs (168 atoms): 71 to 121 s each on 16 vCPUs (AMD EPYC, Intel Xeon)."]}